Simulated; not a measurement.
{"formula": "MgZn3Se4", "space_group": "P-43m", "property": "a dopant's or impurity's charge states, levels and formation energy", "of": {"defect": "Ti on Zn's site"}, "series": ["Guests on Zn's site in MgZn3Se4 (P-43m)", "Ti on Zn's site in different crystals"], "results": {"r²SCAN": {"method": {"name": "r²SCAN supercell at one k-point, searched from several starting structures in PBEsol, corrected for its size, and set against HSE06's band edges, with the energies of the states that are stable or nearly so from a larger supercell of 96 atoms", "program": "VASP 6.6.1 for the supercells and the alignment of the band edges, and our DFT code for the host's permittivities, gap in HSE06 and competing phases, with our own scripts for the search, the relaxations and the size correction", "known_error": "As it's run here, against 45 measured levels of 3d metals on a site (19 in Si or Ge), this method was 0.21 eV off on average, or 17% of the gap (101% at worst), and mostly too high, where guessing mid-gap is 24% off. Any that it didn't find in the gap (8) count as at its edge. That missed our pass mark, since it often mistook the change from one guest to another. As it's run here, 30 levels of 3d metals were 0.19 eV from measured ones on average, or 22% of their mean depth, and mostly too high. Any that it didn't find in the gap (1) count as at its edge. The tests of the method as it's run here weren't blind: the calculation, and our rules for which values count, were refined after results on those cases had been seen, though nothing was fitted to them. With earlier builds and no larger supercell, a blind test passed our mark on 28 levels of Ti to Cu, nearly all in tetrahedral semiconductors, whose depths were 0.18 eV from measured ones on average (21% of the mean depth), though both in gaps of over 3.5 eV were 0.8 eV too high. Formation energies were checked only for 8 interstitial 3d metals in Si, and were 0.43 eV (16%) from measured ones on average, and mostly too low.", "formation_energies": "They are VASP's, all lowered by 0.05 eV, which is our DFT code's difference from it on single points at a charge of +1, each with its own elements. That is because VASP's PAW files here are lighter."}, "values": {"host_band_gap_in_HSE06_eV": 2.64, "stable_charges": [2, 1, 0], "transition_levels": [{"charges": "+2/+1", "above_valence_band_eV": 0.75, "below_conduction_band_eV": 1.89}, {"charges": "+1/0", "above_valence_band_eV": 1.71, "below_conduction_band_eV": 0.93}], "formation_energy_with_fermi_level_at_valence_band_top_eV": {"+2": -1.41, "+1": -0.66, "0": 1.04}, "formation_energy_with_fermi_level_in_mid_gap_eV": 0.66, "growth_for_these_energies": {"favours_the_defect": "most", "chemical_potentials_from_elements_at_0_K_eV": {"Ti": -0.95, "Zn": -0.01}, "in_equilibrium_with": ["the phases into which the crystal would decompose, in its place", "solid TiZn₁₆ from the Materials Project", "solid ZnSe from the Materials Project", "solid Ti₃Se₄ from the Materials Project"]}, "unpaired_electrons": {"+2": 0, "+1": 1, "0": 2}}, "bader_charges": {"method": "Bader's partition of r²SCAN's density in our DFT code, on VASP's structures and spins, in units of e. They are usually much smaller than formal charges.", "by_the_cell's_charge": {"+2": {"guest": 1.74, "atom_that_it_replaces": 0.84, "nearest_neighbours": [{"element": "Se", "count": 4, "mean_charge": -1.03, "in_the_perfect_crystal": -1.04}]}, "+1": {"guest": 1.61, "atom_that_it_replaces": 0.84, "nearest_neighbours": [{"element": "Se", "count": 4, "mean_charge": -1.11, "in_the_perfect_crystal": -1.04}]}, "0": {"guest": 1.35, "atom_that_it_replaces": 0.84, "nearest_neighbours": [{"element": "Se", "count": 4, "mean_charge": -1.16, "in_the_perfect_crystal": -1.04}]}}}, "second_code": {"method": "Our DFT code repeated the stable states in r²SCAN as single points on VASP's structures and spins, with its own PAW files and its own energies of the elements. It then searched each for a lower electronic state, with the spin free and the atoms held. The structures, the band edges, any change in a larger supercell and any hydrogen-like estimate are taken from the first calculation, so those aren't checked.", "levels_above_valence_band": {"(+2/+1)": {"VASP_eV": 0.75, "dft_eV": 0.73, "difference_as_percent_of_the_gap": -0.7}, "(+1/0)": {"VASP_eV": 1.71, "dft_eV": 1.72, "difference_as_percent_of_the_gap": 0.3}}, "formation_energy_from_the_elements_in_mid_gap": {"VASP_eV": -0.23, "dft_eV": -0.28, "difference_as_percent": -23.8}, "search_by_charge": {"+2": "It found no state more than 0.05 eV lower.", "+1": "It found no state more than 0.05 eV lower.", "0": "It found no state more than 0.05 eV lower."}}, "g0w0": {"method": "Our DFT code ran G₀W₀ from r²SCAN, without spin–orbit coupling, on the host's own cell, with a k-mesh of 3×3×3, and on the defect's closed shells, with the supercell's 48 sites and one k-point. A closed shell's quasiparticle gives the level with the atoms held, and our own code corrects that for the cell's size, taking its charge as a point. VASP's energy of the relaxation that follows is added where an electron leaves, and subtracted where one arrives. A level that takes several electrons at once is the mean of its steps. These levels weren't converged in the cell's size or checked against measurements, and a d or f level can depend strongly on the functional from which G₀W₀ starts.", "host's_gap_eV": 3.07, "levels": {"(+2/+1)": {"r²SCAN's_level_as_percent_of_HSE06's_gap": 28, "G₀W₀'s_level_above_its_valence_band_eV": 1.04, "as_percent_of_its_gap": 34, "steps": [{"from_charge": 2, "to_charge": 1, "G₀W₀'s_level_with_the_atoms_held_eV": 1.32, "r²SCAN's_relaxation_energy_eV": 0.32, "change_in_a_larger_supercell_eV": 0.04}]}}}}, "HSE06": {"method": {"name": "HSE06 supercell at one k-point, with the atoms relaxed from where r²SCAN left them after a search in PBEsol, and corrected for its size, with r²SCAN's changes of energy in a larger supercell of 96 atoms", "program": "Our DFT code, after the semilocal runs in VASP 6.6.1, with our own scripts for the search, the relaxations and the size correction", "known_error": "As it's run here, against 45 measured levels of 3d metals on a site (19 in Si or Ge), this method was 0.18 eV off on average, or 16% of the gap (101% at worst), where guessing mid-gap is 24% off. Any that it didn't find in the gap (7) count as at its edge. That missed our pass mark, since it often mistook the change from one guest to another. As it's run here, 30 levels of 3d metals were 0.18 eV from measured ones on average, or 21% of their mean depth. Any that it didn't find in the gap (5) count as at its edge. The tests of the method as it's run here weren't blind: the calculation, and our rules for which values count, were refined after results on those cases had been seen, though nothing was fitted to them."}, "values": {"host_band_gap_eV": 2.64, "stable_charges": [2, 1, 0], "transition_levels": [{"charges": "+2/+1", "above_valence_band_eV": 0.4, "below_conduction_band_eV": 2.24}, {"charges": "+1/0", "above_valence_band_eV": 1.59, "below_conduction_band_eV": 1.05}], "capture_of_a_carrier": {"charge_before": 0, "captures": "hole", "zero_phonon_line_eV": 1.59, "relaxation_energy_eV": 0.35, "mean_phonon_energy_meV": 27, "huang_rhys_factor": 13.2, "classical_barrier_to_nonradiative_capture_eV": 1.1, "emission_peak_if_radiative_eV": 1.24, "emission_width_at_300_K_eV": 0.33}}}, "DD-RSH-CAM": {"method": {"name": "DD-RSH-CAM supercell at one k-point, with the atoms relaxed from where r²SCAN left them after a search in PBEsol, and corrected for its size, with r²SCAN's changes of energy in a larger supercell of 96 atoms", "program": "Our DFT code, after the semilocal runs in VASP 6.6.1, with our own scripts for the search, the relaxations and the size correction", "known_error": "As it's run here, against 42 measured levels of 3d metals on a site (19 in Si or Ge), this method was 0.23 eV off on average, or 19% of the gap (89% at worst), where guessing mid-gap is 24% off. Any that it didn't find in the gap (7) count as at its edge. That missed our pass mark, since it often mistook the change from one guest to another. It gave no value for 3 more. As it's run here, 27 levels of 3d metals were 0.44 eV from measured ones on average, or 51% of their mean depth. We count that as a miss. Any that it didn't find in the gap (7) count as at its edge. It gave no value for 3 more, which may be the harder ones. The tests of the method as it's run here weren't blind: the calculation, and our rules for which values count, were refined after results on those cases had been seen, though nothing was fitted to them."}, "values": {"host_band_gap_eV": 3.37, "stable_charges": [2, 1, 0], "transition_levels": [{"charges": "+2/+1", "above_valence_band_eV": 0.37, "below_conduction_band_eV": 3.0}, {"charges": "+1/0", "above_valence_band_eV": 1.77, "below_conduction_band_eV": 1.6}], "capture_of_a_carrier": {"charge_before": 0, "captures": "hole", "zero_phonon_line_eV": 1.77, "relaxation_energy_eV": 0.39, "mean_phonon_energy_meV": 27, "huang_rhys_factor": 14.6, "classical_barrier_to_nonradiative_capture_eV": 1.2, "emission_peak_if_radiative_eV": 1.38, "emission_width_at_300_K_eV": 0.35}}}}, "formation_energy_from_the_elements_in_mid_gap": {"about": "The guest comes from its element at 0 K, and any atom that it replaces returns to its own, so no compound limits their chemical potentials. The Fermi level is in the middle of HSE06's gap, and each method has its own lowest charge there. The elements have r²SCAN's structures and magnetic orders in each method, but for weak moments and moves worth under 0.05 eV, and any change that r²SCAN found in a larger supercell is added in each. Unless it's noted otherwise, the r²SCAN and rev-vdW-DF2 values are VASP's, shifted by our DFT code's difference from it on single points in r²SCAN. The HSE06 value comes from the same code and supercells as its levels, with no dispersion forces. The rev-vdW-DF2 value comes from single points in VASP on r²SCAN's structures and spins, at each charge within 0.5 eV of the lowest in r²SCAN. HSE06's and rev-vdW-DF2's formation energies haven't been checked against measurements. HSE06's value rests on elemental Ti, and a hybrid is poorly suited to a metal with partly filled d bands.", "r²SCAN": {"program": "VASP, shifted towards our DFT code", "charge": 1, "energy_eV": -0.28}, "HSE06": {"program": "our DFT code", "charge": 1, "energy_eV": -0.47, "by_charge_with_fermi_level_at_valence_band_top_eV": {"+2": -2.18, "+1": -1.79, "0": -0.2}}, "rev-vdW-DF2": {"program": "VASP, shifted towards our DFT code", "charge": 1, "energy_eV": 0.03}, "agreement": {"on_the_sign": "too near zero to tell", "spread_eV": 0.5, "spread_as_percent_of_the_mean_size": 192}}, "explaining_quantities": {"about": "These are for the first supercell, and the charges that came out stable, except those whose energy is only an estimate. Each functional relaxes from the last one's structure, and stops once it's predicted to gain under 8 meV more (16 in r²SCAN, after its first step), so distances may be a few hundredths of an Å off its own minimum, or still the last one's. One k-point can split bonds that should be equal, by as much as 6% for a soft centre in a narrow gap, and so a splitting of that size doesn't show a real distortion. A guest's move off its site may be false too. Orbitals are Kohn–Sham ones at the supercell's one k-point, which misses the band edges, and count from that functional's own valence-band top with no correction for the cell's charge, so they aren't transition levels. The nearest atoms needn't all be bonded.", "host_band_edges_on_r²SCAN's_structure_with_the_mean_potentials_aligned": {"r²SCAN": {"valence_band_top_eV": 0.0, "conduction_band_bottom_eV": 2.12}, "HSE06": {"valence_band_top_eV": -0.35, "conduction_band_bottom_eV": 2.29}}, "host_static_permittivity_in_r²SCAN_principal_values": [8.8, 8.8, 8.8], "r²SCAN": {"moments_and_shares": "within VASP's atomic spheres", "nearest_atoms_of_the_replaced_atom_Å": {"Se": [2.46, 2.46, 2.47, 2.47]}, "by_charge": {"+2": {"no_atom_moved_in_this_functional": true, "nearest_atoms_Å": {"Se": [2.42, 2.42, 2.42, 2.42]}, "guest_off_its_site_Å": 0.02, "largest_move_of_a_host_atom_Å": 0.13, "the_cell's_moment_μB": 0, "highest_filled_orbital": {"eV": -0.52, "percent_on_the_guest": 0}, "lowest_empty_orbital": {"eV": 1.06, "percent_on_the_guest": 83}}, "+1": {"nearest_atoms_Å": {"Se": [2.5, 2.5, 2.51, 2.51]}, "guest_off_its_site_Å": 0.01, "largest_move_of_a_host_atom_Å": 0.09, "the_cell's_moment_μB": 1, "moment_on_the_guest_μB": 0.92, "highest_filled_orbital": {"eV": 0.72, "percent_on_the_guest": 83}, "lowest_empty_orbital": {"eV": 1.43, "percent_on_the_guest": 88}}, "0": {"nearest_atoms_Å": {"Se": [2.59, 2.59, 2.59, 2.59]}, "guest_off_its_site_Å": 0.01, "largest_move_of_a_host_atom_Å": 0.13, "the_cell's_moment_μB": 2, "moment_on_the_guest_μB": 1.63, "highest_filled_orbital": {"eV": 1.78, "percent_on_the_guest": 89}, "lowest_empty_orbital": {"eV": 3.17, "percent_on_the_guest": 71}}}}, "HSE06": {"moments_and_shares": "Hirshfeld's and Voronoi's, in our DFT code", "nearest_atoms_of_the_replaced_atom_Å": {"Se": [2.46, 2.46, 2.47, 2.47]}, "by_charge": {"+2": {"nearest_atoms_Å": {"Se": [2.39, 2.39, 2.39, 2.4]}, "guest_off_its_site_Å": 0.01, "largest_move_of_a_host_atom_Å": 0.13, "the_cell's_moment_μB": 0, "highest_filled_orbital": {"eV": -0.55, "percent_on_the_guest": 0}, "lowest_empty_orbital": {"eV": 1.87, "percent_on_the_guest": 70}}, "+1": {"nearest_atoms_Å": {"Se": [2.48, 2.48, 2.48, 2.48]}, "guest_off_its_site_Å": 0.01, "largest_move_of_a_host_atom_Å": 0.08, "the_cell's_moment_μB": 1, "moment_on_the_guest_μB": 0.93, "highest_filled_orbital": {"eV": 0.03, "percent_on_the_guest": 57}, "lowest_empty_orbital": {"eV": 2.44, "percent_on_the_guest": 74}}, "0": {"nearest_atoms_Å": {"Se": [2.57, 2.57, 2.57, 2.57]}, "guest_off_its_site_Å": 0.01, "largest_move_of_a_host_atom_Å": 0.11, "the_cell's_moment_μB": 2, "moment_on_the_guest_μB": 1.73, "highest_filled_orbital": {"eV": 1.31, "percent_on_the_guest": 77}, "lowest_empty_orbital": {"eV": 3.98, "percent_on_the_guest": 29}}}}, "DD-RSH-CAM": {"moments_and_shares": "Hirshfeld's and Voronoi's, in our DFT code", "nearest_atoms_of_the_replaced_atom_Å": {"Se": [2.47, 2.47, 2.47, 2.47]}, "by_charge": {"+2": {"nearest_atoms_Å": {"Se": [2.39, 2.39, 2.4, 2.4]}, "guest_off_its_site_Å": 0.01, "largest_move_of_a_host_atom_Å": 0.13, "the_cell's_moment_μB": 0, "highest_filled_orbital": {"eV": -0.55, "percent_on_the_guest": 0}, "lowest_empty_orbital": {"eV": 2.66, "percent_on_the_guest": 69}}, "+1": {"nearest_atoms_Å": {"Se": [2.47, 2.47, 2.47, 2.47]}, "guest_off_its_site_Å": 0.01, "largest_move_of_a_host_atom_Å": 0.08, "the_cell's_moment_μB": 1, "moment_on_the_guest_μB": 0.94, "highest_filled_orbital": {"eV": -0.45, "percent_on_the_guest": 19}, "lowest_empty_orbital": {"eV": 3.33, "percent_on_the_guest": 71}}, "0": {"nearest_atoms_Å": {"Se": [2.58, 2.58, 2.58, 2.58]}, "guest_off_its_site_Å": 0.0, "largest_move_of_a_host_atom_Å": 0.11, "the_cell's_moment_μB": 2, "moment_on_the_guest_μB": 1.77, "highest_filled_orbital": {"eV": 0.72, "percent_on_the_guest": 73}, "lowest_empty_orbital": {"eV": 4.77, "percent_on_the_guest": 16}}}}}, "structure": {"host": {"relaxed_in": "r²SCAN", "relaxed_by": "our DFT code", "cell": {"a": 5.738}, "sites": [["Mg", "1a", 0, 0, 0], ["Zn", "3c", 0, 0.5, 0.5], ["Se", "4e", 0.2562, 0.2562, 0.2562]], "starting_structure": "an ordered model of a disordered alloy, made by putting other elements into a structure from the Materials Project or the Crystallography Open Database and relaxing it with the learned potential PET-OMat"}, "defect_in_r²SCAN": {"supercell_vectors_Å": [[-5.738, -5.738, 5.738], [-5.738, 5.738, 5.738], [-5.738, 0.0, -11.475]], "the_16_nearest_atoms_from_the_guest_by_charge_Å": {"+2": [["Se", -1.46, 1.35, -1.37], ["Se", -1.46, -1.37, 1.35], ["Se", 1.47, -1.36, -1.36], ["Se", 1.48, 1.36, 1.36], ["Mg", 0.05, -2.88, 2.88], ["Mg", -0.04, -2.88, -2.89], ["Mg", -0.01, 2.88, 2.89], ["Mg", 0.02, 2.88, -2.9], ["Zn", -2.92, 0.06, 2.92], ["Zn", -2.94, 2.92, 0.06], ["Zn", -2.92, -2.95, -0.1], ["Zn", 2.95, 2.92, -0.08], ["Zn", 2.94, -0.09, 2.93], ["Zn", 2.94, 0.06, -2.94], ["Zn", 2.93, -2.95, 0.08], ["Zn", -2.93, -0.1, -2.95]], "+1": [["Se", 1.53, 1.39, 1.4], ["Se", -1.53, 1.39, -1.41], ["Se", 1.53, -1.41, -1.4], ["Se", -1.53, -1.42, 1.4], ["Mg", 0.03, -2.88, 2.87], ["Mg", 0.0, 2.87, 2.88], ["Mg", -0.02, -2.88, -2.87], ["Mg", 0.0, 2.87, -2.89], ["Zn", -2.92, 2.9, 0.04], ["Zn", 2.92, 2.9, -0.05], ["Zn", -2.92, 0.02, 2.91], ["Zn", 2.92, 0.02, -2.92], ["Zn", 2.94, -0.05, 2.91], ["Zn", -2.93, -0.05, -2.92], ["Zn", 2.93, -2.93, 0.04], ["Zn", -2.93, -2.93, -0.04]], "0": [["Se", 1.56, 1.46, 1.46], ["Se", -1.56, 1.46, -1.47], ["Se", 1.55, -1.48, -1.46], ["Se", -1.55, -1.48, 1.46], ["Mg", 0.01, 2.88, 2.88], ["Mg", -0.01, 2.88, -2.88], ["Mg", -0.01, -2.89, -2.88], ["Mg", 0.01, -2.89, 2.88], ["Zn", -2.9, -0.01, 2.88], ["Zn", 2.9, -0.01, -2.88], ["Zn", -2.91, 2.89, 0.0], ["Zn", 2.91, 2.89, -0.01], ["Zn", 2.9, -0.01, 2.9], ["Zn", -2.9, -0.01, -2.9], ["Zn", -2.91, -2.92, 0.0], ["Zn", 2.91, -2.91, 0.0]]}}}, "notes": {"on all the methods": ["Charges from +2 to −4 were calculated, in a supercell of 48 atoms whose images lie 9.9 Å apart. There, at one mean-value k-point, away from Γ, VASP relaxed 46 defect structures with PBEsol, and then, with r²SCAN, the best at each charge that the defect held. A relaxation stops, often at its first step in the second functional, once it is predicted to gain under 4 meV more in the first or 8 meV in the second (16 after its first step), and that gain is counted. One that runs out of steps may have up to 50 meV left. The size correction (after Kumagai and Oba) uses a static permittivity of 8.8. Of the structures in PBEsol, 12 began from random distortions, at charges of +2, +1 and 0. Where PBEsol left other forms near the best there, the lowest few were relaxed in r²SCAN too. Last, two in PBEsol began from the best structure of a nearby charge. That stage found no clearly lower state that is counted.", "Only the nearest neighbours are listed, so longer bonds may be left out.", "Every value leaves out spin–orbit coupling, which in r²SCAN narrows the host's gap by 0.12 eV (6%).", "The host was relaxed with its symmetry kept. On a coarser k-mesh that both codes took, VASP's gap with the supercell's PAW files differs from our DFT code's in HSE06 by −0.017 eV (−0.7%), and in DD-RSH-CAM by −0.040 eV (−1.2%).", "DD-RSH-CAM's share of exact exchange comes from the electronic permittivity in r²SCAN, and wasn't made self-consistent. Fitted to the screening in the random-phase approximation on r²SCAN's bands, its inverse range is 1.21 Å⁻¹.", "The search can still miss a lower structure. In 91 settled defects of a random sample, twelve further random starting structures at each charge that they held lowered the least energy at some Fermi level by over 0.1 eV in 11, in r²SCAN's first supercell. The median of those falls was 0.4 eV (17% of the gap), and the largest 1.9 eV. Counting unstable charges too, 27 of 424 states fell by over 0.1 eV. This record's values include no such further random structures.", "To scale any error here, 0.1 eV is 3.8% of this crystal's gap in HSE06. The tests and other runs of ours that the methods' notes cite mostly used earlier builds of the programs."], "on r²SCAN": ["Aligned by the mean electrostatic potential, HSE06's valence-band top lies 0.35 eV below r²SCAN's, and its conduction-band bottom 0.17 eV above r²SCAN's, whose gap is 2.12 eV with the supercell's settings. Unless it is said below, a deep level stays put while those edges move, so its depth changes by that edge's shift.", "With r²SCAN, VASP also relaxed the states that are stable or nearly so in a larger supercell, of 96 atoms whose images lie 14.1 Å apart, and corrected them likewise. That changed their energies by −0.08 eV at +2, −0.04 eV at +1 and −0.03 eV at 0. The results include those changes, while the structures and the relaxation that follows a capture are the first cell's. Any other charge takes the change of the nearest one that was repeated. Counting from the valence-band top, the first cell alone gave (+2/+1) at 0.70 eV; (+1/0) at 1.70 eV.", "At a charge of +2, it has 4 Se at 2.42 Å, where Zn had 4 Se at 2.46 Å. At a charge of +1, with one unpaired electron and 90% of the atoms' spin on one Ti, it has 4 Se at 2.50 Å, where Zn had 4 Se at 2.46 Å. At a charge of 0, with two unpaired electrons and 93% of the atoms' spin on one Ti, it has 4 Se at 2.59 Å, where Zn had 4 Se at 2.46 Å.", "These energies put the crystal 14 meV per atom above its competing phases of other formulas, which is within the functional's error, so it is taken as level with them, which narrows the chemical potentials' range or fixes them.", "Of that relaxation, 0.11 eV is the correction for the cell's size, mostly for the ions' polarisation beyond it. The motion and its forces are only those within the cell. By the forces that set off that motion, the phonons' mean energy is 26 meV, and so the Huang–Rhys factor is 14. That makes the band 0.23 eV wide at half its height in the cold, and 0.34 eV at 300 K. The two states' parabolas cross 1.2 eV up, which is the classical barrier to capture without light. Any error in HSE06's gap passes into these energies. Stiff modes rule the phonons' mean energy, so the Huang–Rhys factor is a lower bound. This isn't the light of a transition within Ti's own d or f shells, which wasn't calculated. In our tests of an earlier version of this method in GaN, emission peaks were 0.15 to 0.9 eV too low, or 4 to 26% of its gap.", "Where Ti has a partly filled d or f shell, its levels are less sure, since r²SCAN misplaces such a shell.", "With the Fermi level at the valence-band top, the formation energy is 4.71 eV at a charge of −1, 7.79 eV at −2, 12.19 eV at −3 and 16.07 eV at −4. By these runs those charges are never stable, and in a larger cell the defect may not keep them.", "With the Fermi level less than 0.71 eV above the valence-band top its energy is below zero, so it would form until it had pushed the Fermi level back.", "HSE06 often makes so wide a gap too narrow, by a few tenths of an eV or, in the widest, by over 2 eV, so levels may lie further from one edge or both than is given, and one just inside the true gap may be missed. The edges' error also passes into the formation energies of charged states, and of those with a shallow or localised carrier.", "The chemical potentials rest on energies at 0 K in r²SCAN, by our DFT code, of the elements, the host and any competing phases, each relaxed within its symmetry and searched for lower magnetic states in small cells. Those phases were picked from lists of known and predicted crystals by earlier calculations and learned potentials' estimates, so one may have been missed. Unmeasured cells that seem to be only the host with a little of the guest weren't counted."], "on HSE06": ["Our DFT code then relaxed the perfect cell and seven of the defect's structures in HSE06, on the same lattice. The perfect cell's atoms hardly moved. The valence-band top and the gap of 2.64 eV are HSE06's by our DFT code for the crystal's own cell, whose atoms were relaxed likewise, but on a k-mesh and with its symmetry kept. That hardly changed the gap.", "At each structure's end our DFT code searched for a lower electronic state, with the net spin free. The atoms were held in that search, so it can miss a state that is lower only once they have moved. For the states that count it found none more than 0.03 eV lower.", "With r²SCAN, VASP also relaxed the states that are stable or nearly so in a larger supercell, of 96 atoms whose images lie 14.1 Å apart, and corrected them likewise. That changed their energies by −0.08 eV at +2, −0.04 eV at +1 and −0.03 eV at 0. HSE06 wasn't run in that cell, and its energies at those charges are given the same changes. Any other charge takes the change of the nearest one that was repeated.", "As the Fermi level rises through the gap, the defect's charge goes from +2 to +1, then 0. (+2/+1) lies 0.40 eV above the valence-band top and 2.24 eV below the conduction-band bottom. (+1/0) lies 1.59 eV above the valence-band top and 1.05 eV below the conduction-band bottom. No negative state was found to be stable in the gap.", "At a charge of +2, it has 4 Se at 2.39 Å, where Zn had 4 Se at 2.46 Å. At a charge of +1, with one unpaired electron and 93% of the atoms' spin on one Ti, it has 4 Se at 2.48 Å, where Zn had 4 Se at 2.46 Å. At a charge of 0, with two unpaired electrons and 86% of the atoms' spin on one Ti, it has 4 Se at 2.57 Å, where Zn had 4 Se at 2.46 Å.", "The defect's own relaxation in HSE06 gained 0.01 eV at +2, 0.01 eV at +1, 0.01 eV at 0, 0.02 eV at −1, 0.01 eV at −2, 0.02 eV at −3 and 0.02 eV at −4.", "At a charge of 0 the defect can capture a hole from the valence-band top, which frees 1.59 eV. The atoms then move, by 2.4 amu^½ Å in mass-weighted distance, and give 0.35 eV to phonons, so the emission peaks at 1.24 eV. Of that relaxation, 0.12 eV is the correction for the cell's size, mostly for the ions' polarisation beyond it. The motion and its forces are only those within the cell. By the forces that set off that motion, the phonons' mean energy is 27 meV, and so the Huang–Rhys factor is 13. That makes the band 0.23 eV wide at half its height in the cold, and 0.33 eV at 300 K. The two states' parabolas cross 1.1 eV up, which is the classical barrier to capture without light. Any error in HSE06's gap passes into these energies. Stiff modes rule the phonons' mean energy, so the Huang–Rhys factor is a lower bound. This isn't the light of a transition within Ti's own d or f shells, which wasn't calculated. This hybrid's light, as it's calculated here, wasn't checked against measurement.", "Where Ti has a partly filled d or f shell, its levels are less sure, since its starting structures and spins come from semilocal functionals, and a hybrid too can misplace such a shell.", "HSE06 often makes so wide a gap too narrow, by a few tenths of an eV or, in the widest, by over 2 eV, so levels may lie further from one edge or both than is given, and one just inside the true gap may be missed."], "on DD-RSH-CAM": ["Our DFT code then relaxed the perfect cell and eight of the defect's structures in DD-RSH-CAM, on the same lattice. The perfect cell's atoms moved by up to 0.02 Å, which gained 0.03 eV, and the defect's structures were given the same moves beforehand. The valence-band top and the gap of 3.37 eV are DD-RSH-CAM's by our DFT code for the crystal's own cell, whose atoms were relaxed likewise, but on a k-mesh and with its symmetry kept. That widened the gap by 0.01 eV. DD-RSH-CAM's share of exact exchange falls from 100% at short range to 17% at long range, which is the inverse of the crystal's electronic permittivity, and is half way between at 0.4 Å.", "At each structure's end our DFT code searched for a lower electronic state, with the net spin free. The atoms were held in that search, so it can miss a state that is lower only once they have moved. At a charge of −1 the state that counts is that search's, with three unpaired electrons, and lies 0.12 eV below the state with one unpaired electron from which the search began, which is part of its gain on relaxing.", "With r²SCAN, VASP also relaxed the states that are stable or nearly so in a larger supercell, of 96 atoms whose images lie 14.1 Å apart, and corrected them likewise. That changed their energies by −0.08 eV at +2, −0.04 eV at +1 and −0.03 eV at 0. DD-RSH-CAM wasn't run in that cell, and its energies at those charges are given the same changes. Any other charge takes the change of the nearest one that was repeated.", "As the Fermi level rises through the gap, the defect's charge goes from +2 to +1, then 0. (+2/+1) lies 0.37 eV above the valence-band top and 3.00 eV below the conduction-band bottom. (+1/0) lies 1.77 eV above the valence-band top and 1.60 eV below the conduction-band bottom. No negative state was found to be stable in the gap.", "That puts (+2/+1) 1.89 eV and (+1/0) 0.93 eV below HSE06's conduction-band bottom.", "At a charge of +2, it has 4 Se at 2.40 Å, where Zn had 4 Se at 2.47 Å. At a charge of +1, with one unpaired electron and 94% of the atoms' spin on one Ti, it has 4 Se at 2.47 Å, where Zn had 4 Se at 2.47 Å. At a charge of 0, with two unpaired electrons and 88% of the atoms' spin on one Ti, it has 4 Se at 2.58 Å, where Zn had 4 Se at 2.47 Å.", "The defect's own relaxation in DD-RSH-CAM gained 0.03 eV at +2, 0.01 eV at +1, 0.00 eV at 0, 0.51 eV at −1, 0.04 eV at −2, 0.07 eV at −3 and 0.06 eV at −4.", "At a charge of 0 the defect can capture a hole from the valence-band top, which frees 1.77 eV. The atoms then move, by 2.6 amu^½ Å in mass-weighted distance, and give 0.39 eV to phonons, so the emission peaks at 1.38 eV. Of that relaxation, 0.12 eV is the correction for the cell's size, mostly for the ions' polarisation beyond it. The motion and its forces are only those within the cell. By the forces that set off that motion, the phonons' mean energy is 27 meV, and so the Huang–Rhys factor is 15. That makes the band 0.24 eV wide at half its height in the cold, and 0.35 eV at 300 K. The two states' parabolas cross 1.2 eV up, which is the classical barrier to capture without light. Any error in DD-RSH-CAM's gap passes into these energies. Stiff modes rule the phonons' mean energy, so the Huang–Rhys factor is a lower bound. This isn't the light of a transition within Ti's own d or f shells, which wasn't calculated. This hybrid's light, as it's calculated here, wasn't checked against measurement.", "Where Ti has a partly filled d or f shell, its levels are less sure, since its starting structures and spins come from semilocal functionals, and a hybrid too can misplace such a shell."]}, "run_times": ["HSE06 single point, with a search for lower states, in our DFT code, 2 runs (48 atoms): 203 to 266 s each on 8 vCPUs (AMD EPYC, Intel Xeon).", "HSE06 relaxation, with a search for lower states, in our DFT code, 8 runs (48 atoms): 72 to 1,398 s each on 8 vCPUs (AMD EPYC, Intel Xeon).", "HSE06 band edges of the host in our DFT code, 2 runs (8 atoms): 8 to 10 s each on 16 vCPUs (AMD EPYC).", "HSE06 relaxation of the host's own cell in our DFT code (8 atoms): 14 s on 8 vCPUs (AMD EPYC).", "DD-RSH-CAM single point, with a search for lower states, in our DFT code, 2 runs (48 atoms): 267 to 647 s each on 8 vCPUs (AMD EPYC).", "DD-RSH-CAM relaxation, with a search for lower states, in our DFT code, 9 runs (48 atoms): 170 to 2,131 s each on 8 vCPUs (AMD EPYC, Intel Xeon).", "DD-RSH-CAM band edges of the host in our DFT code, 2 runs (8 atoms): 12 to 16 s each on 16 vCPUs (AMD EPYC).", "DD-RSH-CAM relaxation of the host's own cell in our DFT code (8 atoms): 32 s on 8 vCPUs (Intel Xeon).", "HSE06 single point of a reference in our DFT code, 2 runs (2 atoms): 21 to 24 s each on 8 vCPUs (AMD EPYC).", "r²SCAN single point, with a search for lower states, in our DFT code, 4 runs (48 atoms): 40 to 220 s each on 8 vCPUs (AMD EPYC, Intel Xeon).", "r²SCAN single point of a reference in our DFT code, 2 runs (2 atoms): 4 to 6 s each on 8 vCPUs (AMD EPYC).", "G₀W₀ of the host in our DFT code (8 atoms): 21 s on 16 vCPUs (Intel Xeon).", "G₀W₀ of a doped supercell in our DFT code (48 atoms): 79 s on 16 vCPUs (Intel Xeon)."]}